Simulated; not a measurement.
{"property": "formation energy and charge levels of a defect in a 2D semiconductor or insulator", "host": "monolayer MoS₂ (2H)", "formula": "MoS2", "defect": "Mg on a site of S", "symbol": "Mg_S", "series": ["Atoms on a site of S, in monolayer MoS₂, with what is put in changing", "Monolayers with Mg on the site of an anion, with the host changing"], "method": "Plane-wave PAW DFT in our DFT code, on a free-standing monolayer that repeats only in its plane, with no symmetry and no vibrations. r²SCAN+rVV10 made 92 rough relaxations in a cell of 48 sites at one k-point, from different sites, remade bonds, random moves and net spins, and from the lowest neutral shapes among 120 relaxations in the learned potential PET-MAD and in another. r²SCAN+rVV10 relaxed the lowest few at each charge in the main cell of 108 sites at Γ, and HSE06, which has no dispersion here, relaxed the lowest few of those, and each charge's shape at the next. r²SCAN+rVV10 also tried HSE06's lowest. rev-vdW-DF2 relaxed only r²SCAN+rVV10's lowest, or failing that HSE06's. Each of these three functionals has its own lattice, which is held. Forces were brought under 0.025 eV/Å. The charges from −2 to +2 were tried. The screened hybrid is a single point on HSE06's structure. It is r²SCAN with a share of exact exchange that follows the sheet's calculated screening, from 6% at short range to 100% at long range. Spin–orbit coupling is only in the values that name it, which are single points with any moment along the normal. Each listed charge's lowest state in the main cell was tested by our DFT code's search for lower electronic states. A charged cell is corrected to a lone defect by our own form of the dielectric-slab correction (after Komsa and others, Phys. Rev. X 4, 031044), with r²SCAN+rVV10's static polarisabilities and the far atoms' potentials.", "lab_check_and_known_error": "This kind missed its lab check for levels, sites and ionisation energies, and passed it for the type of doping. The levels were measured by tunnelling in Mo and W dichalcogenides on substrates, while these sheets are free, and are themselves uncertain by 0.1 to 0.35 eV. With spin–orbit shifts added, HSE06's one-electron levels missed 21 measured depths by 0.30 eV on average (14% of the gap, against a mark of 10%), mostly by being shallower, and ordered 87% of clearly different pairs rightly. Its charge transition levels missed 12 by 0.29 eV (15%), the screened hybrid's by 0.27 (14%), and both ordered only 55% rightly. HSE06 had the measured type of doping in 24 of 26 cases, and the site, shape or spin in 10 of 14, some of them measured on thicker crystals, and two hosts' ionisation energies missed by 3% on average. Before doubtful measurements were set aside those were 25 of 29, 10 of 15 and, for three hosts, 6%. No formation energy was checked against a measurement. In r²SCAN+rVV10, and mostly in Mo and W dichalcogenides, a cell about twice as large moved formation energies and levels by 0.02 eV on average (under 1% of the mean energy or gap), though a shallow carrier's can move by 0.2. In that functional VASP repeated 49 formation energies to 0.02 eV on average (0.7% of their mean size), and 99 levels to under 0.01 eV (0.3% of the gap). In 59 cases from across this kind, a search with three times the starts found an HSE06 state that was over 0.1 eV lower (4% of a typical gap) at 10 of 195 charges, by up to 0.85 eV, though at none in a Mo or W dichalcogenide.", "definitions": "A defect counts as named while its guests stay near their sites and no other atom leaves its own by most of a bond. Other defects of the same atoms, such as swaps, weren't searched in full. Charge transition levels are thermodynamic, between the lowest shapes and spins found at each charge, and include the weakly screened energy of charging a sheet in vacuum. Of the band gaps, only the screened hybrid's and G₀W₀'s have that energy too, so a level just beyond another method's edge (a negative depth) can be inside a free sheet's gap. The screened hybrid's depths can be a few tenths of an eV too large, as its gap is mostly wider than G₀W₀'s and lacks spin–orbit coupling. A substrate or a dielectric would narrow the gap, and make donors and acceptors shallower. A carrier spreads over the cell if its mean weight on the outer half of the atoms is over 60% of that on all. A charge that is only such a carrier isn't counted, and a method that doesn't hold a charge has no value for its levels. A defect that is positive at mid-gap acts as a donor, and one that is negative as an acceptor, while a neutral one may still be a deep trap. There two charges are given where a level lies within 0.1 eV, and a neutral defect's spread carrier counts as given up. The screening length is 2π times the in-plane polarisability. One-electron levels are Kohn–Sham eigenvalues above that method's valence band, aligned by the far atoms with no charge correction. They're among the ten bands on either side of the last filled one, less those that spread over the cell. Without spin or spin–orbit coupling each holds two electrons. HSE06's solid reservoirs have r²SCAN+rVV10's cells, which are scaled to its own minimum unless they hold layers, chains or molecules. In a limit that is rich in one of the host's elements, the monolayer sets the other's, and no further compound is considered. A method in which the monolayer is unstable against its elements has no such limits. Heights count from the bent sheet, and nearest atoms are in Å from the defect's middle, with z along the normal. Moments are Hirshfeld's. A small v is a vacancy.", "notes": ["In r²SCAN+rVV10 the level to the charge -2 lies well inside the conduction band, and isn't listed."], "host_values": {"lattice_constants_Å": {"HSE06": [3.15], "r²SCAN+rVV10": [3.172], "rev-vdW-DF2": [3.17]}, "bonds_in_HSE06_Å": {"Mo–S": [2.39]}, "band_gap_eV": {"HSE06": 2.22, "screened hybrid": 2.75, "r²SCAN+rVV10": 1.77, "rev-vdW-DF2": 1.73, "r²SCAN+rVV10 with spin–orbit coupling": 1.73, "G₀W₀ from r²SCAN, on HSE06's structure": 2.49}, "valence_band_from_the_vacuum_eV": {"HSE06": -6.38, "screened hybrid": -6.66, "r²SCAN+rVV10": -6.16, "rev-vdW-DF2": -6.16, "r²SCAN+rVV10 with spin–orbit coupling": -6.12}, "static_screening_length_in_r²SCAN+rVV10_Å": 42.2, "formation_energy_eV_per_formula_unit": {"HSE06": -2.92, "r²SCAN+rVV10": -2.78, "rev-vdW-DF2": -2.68}}, "formation_energy_when_neutral_eV": {"from hcp Mg and α-S": {"HSE06": 2.64, "r²SCAN+rVV10": 2.8, "rev-vdW-DF2": 2.78}, "on the two limits": "They are lower bounds, since a guest's own compounds with the host's elements may form first, which can raise them by several eV.", "Mo-rich, with Mg from hcp Mg": {"HSE06": 1.18, "r²SCAN+rVV10": 1.41, "rev-vdW-DF2": 1.45}, "S-rich, with Mg from hcp Mg": {"HSE06": 2.64, "r²SCAN+rVV10": 2.8, "rev-vdW-DF2": 2.78}}, "charge_with_the_Fermi_level_at_mid_gap": {"HSE06": "0", "screened hybrid": "0", "r²SCAN+rVV10": "0", "rev-vdW-DF2": "0"}, "charges_stable_within_the_gap": {"HSE06": [1, 0, -1], "screened hybrid": [1, 0, -1]}, "charge_transition_levels": [{"transition": "(+2/+1)", "from_the_vacuum_eV": {"HSE06": -6.75, "screened hybrid": -6.74, "r²SCAN+rVV10": -6.73, "rev-vdW-DF2": -6.69, "r²SCAN+rVV10 with spin–orbit coupling": -6.73}, "above_the_valence_band_eV": {"HSE06": -0.37, "screened hybrid": -0.08, "r²SCAN+rVV10": -0.57, "rev-vdW-DF2": -0.53, "r²SCAN+rVV10 with spin–orbit coupling": -0.61}, "below_the_conduction_band_eV": {"HSE06": 2.59, "screened hybrid": 2.83, "r²SCAN+rVV10": 2.34, "rev-vdW-DF2": 2.26, "r²SCAN+rVV10 with spin–orbit coupling": 2.34}}, {"transition": "(+1/0)", "from_the_vacuum_eV": {"HSE06": -5.77, "screened hybrid": -5.72, "r²SCAN+rVV10": -5.72, "rev-vdW-DF2": -5.7, "r²SCAN+rVV10 with spin–orbit coupling": -5.71}, "above_the_valence_band_eV": {"HSE06": 0.6, "screened hybrid": 0.94, "r²SCAN+rVV10": 0.44, "rev-vdW-DF2": 0.46, "r²SCAN+rVV10 with spin–orbit coupling": 0.41}, "below_the_conduction_band_eV": {"HSE06": 1.62, "screened hybrid": 1.81, "r²SCAN+rVV10": 1.32, "rev-vdW-DF2": 1.26, "r²SCAN+rVV10 with spin–orbit coupling": 1.31}}, {"transition": "(0/-1)", "from_the_vacuum_eV": {"HSE06": -4.43, "screened hybrid": -4.43, "r²SCAN+rVV10": -4.49, "rev-vdW-DF2": -4.62, "r²SCAN+rVV10 with spin–orbit coupling": -4.49}, "above_the_valence_band_eV": {"HSE06": 1.95, "screened hybrid": 2.23, "r²SCAN+rVV10": 1.67, "rev-vdW-DF2": 1.54, "r²SCAN+rVV10 with spin–orbit coupling": 1.63}, "below_the_conduction_band_eV": {"HSE06": 0.27, "screened hybrid": 0.52, "r²SCAN+rVV10": 0.1, "rev-vdW-DF2": 0.19, "r²SCAN+rVV10 with spin–orbit coupling": 0.1}}], "agreement_of_the_methods": "HSE06, r²SCAN+rVV10 and rev-vdW-DF2 agree on the sign of the formation energy from the elements, and span 0.16 eV, or 6% of the largest. HSE06, screened hybrid, r²SCAN+rVV10 and rev-vdW-DF2 agree on its charge at mid-gap. From the vacuum, the 4 functionals' (+2/+1) levels span 0.06 eV, or 3% of HSE06's gap. From the vacuum, the 4 functionals' (+1/0) levels span 0.07 eV, or 3% of HSE06's gap. From the vacuum, the 4 functionals' (0/-1) levels span 0.19 eV, or 9% of HSE06's gap.", "states": [{"charge": 2, "method": "HSE06", "net_spin_μB": 0, "structure": "One Mg lies 0.80 Å outwards and 0.79 Å sideways from a site of S, with 2 S at 2.55 Å and 3 Mo at 2.87 (×2) and 3.51 Å.", "Bader_charges_e": ["Mg +1.57"], "one_electron_levels_in_the_gap_eV": {"HSE06": ["1.13: empty, 67% on Mo, 28% on S", "1.26: empty, 67% on Mo, 29% on S", "1.83: empty, 46% on Mg, 30% on Mo, 24% on S"], "r²SCAN+rVV10 with spin–orbit coupling": ["0.63 (×2): empty", "0.76 (×2): empty", "1.45 (×2): empty"]}, "charge_correction_eV": 3.33, "nearest_atoms": ["Mg 0.34 -0.20 2.31", "Mo -1.89 1.09 -0.07", "Mo -0.34 -1.58 -0.10", "Mo 1.20 1.09 -0.10", "S 2.75 0.19 1.54", "S 1.21 -2.47 1.54", "S 1.18 2.86 1.50", "S -1.89 -2.46 1.50", "S -1.88 2.87 1.51", "S -3.43 0.20 1.51", "S -0.35 0.20 -1.65", "Mo 2.78 -1.60 -0.03"]}, {"charge": 1, "method": "HSE06", "net_spin_μB": 1, "structure": "One Mg lies 0.63 Å outwards and 0.62 Å sideways from a site of S, with 2 S at 2.62 Å and 3 Mo at 2.79 (×2) and 3.22 Å.", "largest_moments_μB": ["Mo 0.48", "Mo 0.47", "Mo -0.07", "Mo -0.06"], "Bader_charges_e": ["Mg +1.55"], "one_electron_levels_in_the_gap_eV": {"HSE06": ["0.31: up, filled, 66% on Mo, 30% on S", "1.43: up, empty, 65% on Mo, 27% on S, 8% on Mg", "2.05: up, empty, 40% on Mg, 34% on Mo, 26% on S", "1.56: down, empty, 67% on Mo, 28% on S, 5% on Mg", "1.62: down, empty, 66% on Mo, 28% on S, 6% on Mg", "2.07: down, empty, 41% on Mg, 33% on Mo, 26% on S"], "r²SCAN+rVV10 with spin–orbit coupling": ["0.32: filled", "0.95: empty", "1.05: empty", "1.10: empty", "1.63 (×2): empty"]}, "charge_correction_eV": 0.89, "nearest_atoms": ["Mg 0.00 0.00 2.11", "Mo -2.05 1.18 -0.07", "Mo -0.58 -1.52 -0.15", "Mo 1.03 1.26 -0.16", "S 2.53 0.32 1.51", "S 0.99 -2.35 1.51", "S -2.05 2.97 1.50", "S -3.60 0.28 1.50", "S 1.01 3.00 1.48", "S -2.10 -2.38 1.49", "S -0.53 0.30 -1.67", "Mo 2.59 -1.50 -0.04"]}, {"charge": 0, "method": "HSE06", "net_spin_μB": 2, "structure": "One Mg lies 0.49 Å outwards from a site of S, with 3 Mo at 2.80 Å.", "largest_moments_μB": ["Mo 0.59", "Mo 0.59", "Mo 0.59", "Mg 0.06", "Mo -0.06", "Mo -0.06", "Mo -0.06"], "Bader_charges_e": ["Mg +1.51"], "one_electron_levels_in_the_gap_eV": {"HSE06": ["0.46 (×2): up, filled, 65% on Mo, 29% on S, 6% on Mg", "2.17: up, empty, 46% on Mg, 28% on Mo, 26% on S", "1.91 (×2): down, empty, 65% on Mo, 28% on S, 8% on Mg"], "r²SCAN+rVV10 with spin–orbit coupling": ["0.50: filled", "0.53: filled", "1.38 (×2): empty"]}, "nearest_atoms": ["Mg 0.00 0.00 1.96", "Mo -1.59 0.92 -0.16", "Mo -0.01 -1.83 -0.16", "Mo 1.58 0.92 -0.16", "S 1.54 -2.66 1.48", "S 3.07 0.00 1.48", "S -3.08 0.00 1.48", "S -1.54 2.67 1.48", "S 1.53 2.67 1.48", "S -1.55 -2.66 1.48", "S 0.00 0.00 -1.67"], "next_states_found": [{"higher_by_eV": {"HSE06": 0.18}, "net_spin_μB": 0, "structure": "One Mg lies 0.50 Å outwards and 0.06 Å sideways from a site of S, with 3 Mo at 2.80 Å. Its moments are opposed (a broken-symmetry state), so this isn't a true gap between multiplets."}, {"higher_by_eV": {"HSE06": 0.27}, "net_spin_μB": 0, "structure": "One Mg lies 0.50 Å outwards and 0.39 Å sideways from a site of S, with 3 Mo at 2.67, 2.85 and 2.93 Å and 2 S at 2.76 and 2.88 Å."}]}, {"charge": -1, "method": "HSE06", "net_spin_μB": 1, "structure": "One Mg lies 0.39 Å outwards and 0.15 Å sideways from a site of S, with 3 Mo at 2.70, 2.75 and 2.78 Å.", "largest_moments_μB": ["Mo 0.56", "Mo 0.40", "Mo -0.11"], "Bader_charges_e": ["Mg +1.50"], "one_electron_levels_in_the_gap_eV": {"HSE06": ["0.02: up, filled, 61% on Mo, 39% on S", "0.83: up, filled, 66% on Mo, 28% on S, 6% on Mg", "0.98: up, filled, 66% on Mo, 27% on S, 7% on Mg", "0.05: down, filled, 65% on Mo, 35% on S", "0.11: down, filled, 67% on Mo, 33% on S", "1.20: down, filled, 65% on Mo, 27% on S, 8% on Mg", "2.15: down, empty, 68% on Mo, 25% on S, 7% on Mg"], "r²SCAN+rVV10 with spin–orbit coupling": ["0.05: filled", "0.09: filled", "0.12: filled", "0.88: filled", "1.00: filled", "1.13: filled", "1.62: empty"]}, "charge_correction_eV": 0.66, "nearest_atoms": ["Mg 0.00 0.00 1.86", "Mo -0.14 -1.93 -0.13", "Mo -1.72 0.76 -0.14", "Mo 1.55 0.82 -0.18", "S 1.47 2.55 1.47", "S -1.63 2.53 1.48", "S 3.01 -0.10 1.48", "S 1.44 -2.74 1.49", "S -1.67 -2.77 1.49", "S -3.20 -0.14 1.49", "S -0.10 -0.11 -1.65"], "next_states_found": [{"higher_by_eV": {"HSE06": 0.31}, "net_spin_μB": 3, "structure": "One Mg lies 0.81 Å outwards from a site of S, with 3 Mo at 3.04 Å."}]}], "lowest_neutral_shapes_of_the_search": [{"method": "r²SCAN+rVV10, roughly, in the small cell", "above_the_lowest_eV": 0.0, "net_spin_μB": 2, "structure": "One Mg lies 0.49 Å outwards from a site of S, with 3 Mo at 2.79 and 2.81 (×2) Å."}, {"method": "r²SCAN+rVV10, roughly, in the small cell", "above_the_lowest_eV": 0.18, "net_spin_μB": 0, "structure": "One Mg lies 0.51 Å outwards and 0.52 Å sideways from a site of S, with 2 S at 2.65 and 2.74 Å and 3 Mo at 2.70, 2.79 and 3.06 Å."}, {"method": "r²SCAN+rVV10, roughly, in the small cell", "above_the_lowest_eV": 0.19, "net_spin_μB": 0, "structure": "One Mg lies 0.51 Å outwards and 0.42 Å sideways from a site of S, with 3 Mo at 2.68, 2.89 and 2.94 Å and 2 S at 2.76 and 2.83 Å."}], "run_times": ["r²SCAN+rVV10 single point in our DFT code (48 atoms): 16 s on 4 vCPUs (AMD EPYC).", "r²SCAN+rVV10 rough relaxations of the search, up to eight in turn, in our DFT code, 24 runs (48 atoms): 43 to 910 s each on 4 vCPUs (AMD EPYC 9755).", "relaxations with a learned potential, and not DFT (48 atoms): 5 s on one shared H100.", "relaxations with the learned potential PET-MAD, and not DFT (48 atoms): 177 s on 16 vCPUs (AMD EPYC).", "r²SCAN+rVV10 single point in our DFT code, 6 runs (108 atoms): 25 to 129 s each on 16 vCPUs (AMD EPYC, AMD EPYC 9755, Intel Xeon 6975P-C).", "r²SCAN+rVV10 relaxation in our DFT code, 10 runs (108 atoms): 60 to 231 s each on 16 vCPUs (AMD EPYC 9755, Intel Xeon 6975P-C, Intel Xeon Platinum 8124M).", "HSE06 single point in our DFT code (108 atoms): 13 s on one H200.", "HSE06 relaxation in our DFT code, 12 runs (108 atoms): 11 to 25 s each on one H100.", "HSE06 search for a lower electronic state in our DFT code, 4 runs (108 atoms): 28 to 38 s each on one H100.", "r²SCAN+rVV10 search for a lower electronic state in our DFT code, 5 runs (108 atoms): 302 to 1,020 s each on 16 vCPUs (AMD EPYC 9755, Intel Xeon 6975P-C).", "screened hybrid single point in our DFT code (108 atoms): 22 s on one H200.", "screened hybrid single point with a search for a lower electronic state in our DFT code, 4 runs (108 atoms): 31 to 82 s each on one H100.", "rev-vdW-DF2 single point in our DFT code (108 atoms): 21 s on 16 vCPUs (AMD EPYC).", "rev-vdW-DF2 relaxation with a search for a lower electronic state in our DFT code, 4 runs (108 atoms): 78 to 282 s each on 16 vCPUs (AMD EPYC 9755).", "r²SCAN+rVV10 spin–orbit single point in our DFT code (108 atoms): 10 s on one H200.", "r²SCAN+rVV10 spin–orbit single point with a search for a lower electronic state in our DFT code, 4 runs (108 atoms): 15 to 47 s each on one H100."]}